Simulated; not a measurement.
{"formula": "Cs4OBr2", "space_group": "I4/mmm", "property": "spin–orbit splittings at the band edges", "method": {"name": "r²SCAN with spin–orbit coupling", "program": "dft", "known_error": "In our tests on 11 semiconductors with no atom heavier than tellurium, r²SCAN's split-off energies were typically 5% under the measured ones (in Carrier and Wei, arXiv:cond-mat/0403409), while its gaps are usually too narrow, and its spin splittings have had only one test against measurement (Sakano et al., arXiv:1205.3005)."}, "notes": ["The bands, and so the gap, were made self-consistent with spin–orbit coupling, with no atom moved.", "The crystal has an inversion, which with time reversal keeps every level twofold, so no band's spins are split."], "caution": "The crystal's structure or ground state is in some doubt; see the notes after the results.", "structure": {"cell": {"a": 5.692, "c": 17.939}, "sites": [["Cs", "4c", 0, 0.5, 0], ["Cs", "4e", 0, 0, 0.1545], ["O", "2a", 0, 0, 0], ["Br", "4e", 0, 0, 0.3612]], "relaxed_in": "r²SCAN+rVV10", "starting_structure": "a calculated one, made by putting other elements into a structure from the Materials Project or the Crystallography Open Database and relaxing it with the learned potential PET-OMat"}, "values": {"r²SCAN_gap_without_the_coupling_eV": 1.02, "r²SCAN_gap_with_the_coupling_eV": 1.01, "valence_top_at": "Γ", "conduction_bottom_at": "Γ", "valence_spin_splitting_meV": 0, "valence_spin_splitting_coefficient_α_eV_Å": 0, "conduction_spin_splitting_meV": 0, "conduction_spin_splitting_coefficient_α_eV_Å": 0}, "ground_state": {"method": "r²SCAN+rVV10", "program": "dft", "energy_above_hull_meV_per_atom": 54, "magnetic_order": "none"}, "notes_on_the_results": {"notes": ["Without the coupling, neither edge is a threefold level that lies clear of the other bands, so no split-off energy is given.", "The remaining notes are on the crystal's structure and ground state.", "At its size, the gap in r²SCAN+rVV10 is typically 20 to 40% too narrow, by our tests, and can be under half the real one."]}, "run_times": {"this_property": ["r²SCAN single point, 2 runs (7 atoms): 6 s (32 k-points) and 9 s (147 k-points) on 4 vCPUs (Intel Xeon).", "r²SCAN single point with band energies, 2 runs (7 atoms, 32 k-points): 7 s (bands at 3 k-points) and 12 s (bands at 39 k-points) on 4 vCPUs (Intel Xeon).", "r²SCAN+SOC single point with band energies (7 atoms, 32 k-points, with a search for the band edges over many further k-points): 17 s on 16 vCPUs (Intel Xeon).", "Together these used 6.8 vCPU-minutes."]}}